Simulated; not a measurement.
{"formula": "Sr2Co(PO4)2", "space_group": "P2_1/c", "property": "a calculation that gave no result", "of": {"calculation": "the dielectric response"}, "method": {"name": "the dielectric response, for the crystal as relaxed in r²SCAN+U (U = 2.3 eV on Co)", "program": "dft"}, "notes": ["Perturbation theory here doesn't take r²SCAN+U with spin. So this calculation moves atoms for the vibrations and the Born charges, and takes the electronic permittivity from HSE06, or failing that from PBEsol. It also repeats the whole in PBEsol, for comparison.", "The remaining notes are on the crystal's structure and ground state.", "In our tests on oxides, the gap in r²SCAN with a U missed measured ones by 0.5 eV on average, and was about as often too wide as too narrow.", "r²SCAN+U can choose the wrong magnetic order, or give one to a crystal that really has none."], "caution": "The crystal's structure or ground state is in some doubt; see the notes after the results.", "structure": {"cell": {"a": 11.716, "b": 10.018, "c": 9.068, "beta": 97.35}, "sites": [["Sr", "4e", 0.1515, 0.1497, 0.6677], ["Sr", "4e", 0.1896, 0.728, 0.3376], ["Sr", "4e", 0.4946, 0.6139, 0.6965], ["Co", "2a", 0, 0, 0], ["Co", "4e", 0.3239, 0.1092, 0.3734], ["P", "4e", 0.0417, 0.0699, 0.2928], ["P", "4e", 0.2868, 0.0729, 0.9903], ["P", "4e", 0.3737, 0.6032, 0.0645], ["O", "4e", 0.0207, 0.1549, 0.1452], ["O", "4e", 0.0576, 0.575, 0.7393], ["O", "4e", 0.0657, 0.5843, 0.1296], ["O", "4e", 0.1485, 0.124, 0.3898], ["O", "4e", 0.165, 0.0199, 0.9318], ["O", "4e", 0.2951, 0.7106, 0.1154], ["O", "4e", 0.2918, 0.1281, 0.1478], ["O", "4e", 0.3161, 0.1864, 0.8848], ["O", "4e", 0.3412, 0.0414, 0.6041], ["O", "4e", 0.3605, 0.6043, 0.8913], ["O", "4e", 0.3735, 0.5389, 0.4723], ["O", "4e", 0.5022, 0.132, 0.3637]], "relaxed_in": "r²SCAN+U (U = 2.3 eV on Co)", "starting_structure": "a measured one from the Crystallography Open Database"}, "ground_state": {"method": "r²SCAN+U", "program": "dft", "energy_above_hull_meV_per_atom": 0, "magnetic_order": "ferrimagnetic", "kind_of_order_is_decided_in_this_method": false}, "notes_on_the_results": {"notes": ["It was stopped before it finished.", "The remaining notes are on the crystal's structure and ground state.", "The magnetic order is undecided, since the lowest states are too close to rank with confidence."]}, "run_times": {"this_calculation": ["r²SCAN+U finite-difference Γ-point phonons with their ground state, unfinished (78 atoms, 12 k-points, spin-polarised): 5.0 h on 16 vCPUs (Intel Xeon)."]}}